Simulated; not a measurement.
{"formula": "Ta5Nb6Mo", "space_group": "Cmmm", "property": "plasma frequency and Fermi velocity", "method": {"name": "r²SCAN", "program": "The DFT code and BoltzTraP2 26.3.1", "known_error": "In our tests on 28 metals, its plasma frequencies missed the measured ones by 13% in the median and were mostly too high, most of all in the magnets Fe and FeSn, at 1.7 and 2.6 times the measured."}, "notes": ["BoltzTraP2 interpolated the bands from 7756 irreducible k-points. The sums over the Fermi surface are at 300 K, without spin–orbit coupling. The plasma frequency is Drude's, unscreened. All electrons are taken to have one mean free path λ, which isn't calculated. Correlations that make electrons heavier are left out."], "structure": {"cell": {"a": 4.653, "b": 13.927, "c": 6.597}, "sites": [["Ta", "2a", 0, 0, 0], ["Ta", "4i", 0, 0.3328, 0], ["Ta", "4j", 0, 0.3302, 0.5], ["Nb", "4l", 0, 0.5, 0.2562], ["Nb", "8n", 0, 0.1631, 0.2525], ["Mo", "2d", 0, 0, 0.5]], "relaxed_in": "r²SCAN", "starting_structure": "a calculated one from the Alexandria database"}, "values": {"plasma_frequency_eV": 6.66, "rms_fermi_velocity_1e5_m_per_s": 4.96, "resistivity_times_mean_free_path_1e-16_ohm_m2": 5.93, "lowest_plasma_frequency_eV": 6.02, "highest_plasma_frequency_eV": 7.71, "resistivity_times_mean_free_path_along_best_axis_1e-16_ohm_m2": 4.52, "resistivity_times_mean_free_path_along_worst_axis_1e-16_ohm_m2": 7.08}, "ground_state": {"method": "r²SCAN", "program": "dft", "energy_above_hull_meV_per_atom": 29, "magnetic_order": "none"}, "notes_on_the_results": {"notes": ["The plasma frequency is 7.71 eV along c, 6.12 along b and 6.02 along a, with a root mean square of 6.66. On their own k-mesh, these sums have 1.23 states per eV and atom at the Fermi level.", "The resistivity times λ is 4.52 × 10⁻¹⁶ Ω m² along c, 6.98 along b and 7.08 along a, with a harmonic mean of 5.93."]}, "run_times": {"this_property": ["r²SCAN single point with band energies, 19 runs (12 atoms, 192 k-points): from 9 s (bands at 72 k-points) to 41 s (bands at 1,108 k-points) on 16 vCPUs (AMD EPYC), summing to 9.1 min.", "BoltzTraP2, band interpolation and Boltzmann transport, 5 runs (12 atoms, 14 bands): from 7 s (72 irreducible k-points) to 52 s (2,940 irreducible k-points) on 4 vCPUs (AMD EPYC), summing to 89 s.", "BoltzTraP2, band interpolation and Boltzmann transport (12 atoms, 14 bands, 7,756 irreducible k-points): 4.0 min on 32 vCPUs (AMD EPYC).", "Together these used 4.6 vCPU-hours."]}}